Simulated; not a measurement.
{"formula": "Zn2TaN3", "space_group": "Cmc2_1", "property": "point defect", "of": {"defect": "O on N's site", "site": ["N", "8b", 0.1596, 0.1699, 0.3776]}, "method": {"name": "HSE06 supercell at one k-point, with the atoms held where r²SCAN left them after a search in PBEsol, and corrected for its size", "program": "VASP 6.6.1, with our DFT code for the band gap and the permittivities, and pydefect 0.10.1 for the correction", "known_error": "Twenty donors' levels were 0.13 eV from measured ones on average, but the eight deeper than 0.1 eV were 0.3 off and the worst 1.2."}, "notes": ["Only the nearest neighbours are listed, so longer bonds may be left out.", "The remaining notes are on the crystal's structure and ground state.", "The gap in r²SCAN is typically 20 to 30% too narrow, by our tests."], "caution": "Some of these results are doubtful; see the notes after them.", "values": {"host_band_gap_eV": 3.5, "stable_charges": [1, -1], "further_charges_may_be_stable": true, "transition_levels": [{"charges": "+1/-1", "above_valence_band_eV": 3.32, "below_conduction_band_eV": 0.17}]}, "structure": {"cell": {"a": 9.798, "b": 5.733, "c": 5.376}, "sites": [["Zn", "8b", 0.1721, 0.1616, 0], ["Ta", "4a", 0, 0.3298, 0.4902], ["N", "4a", 0, 0.3462, 0.8588], ["N", "8b", 0.1596, 0.1699, 0.3776]], "relaxed_in": "r²SCAN", "starting_structure": "a calculated one from the Materials Project"}, "ground_state": {"method": "r²SCAN", "program": "our DFT code", "energy_above_hull_meV_per_atom": 0, "magnetic_order": "none"}, "notes_on_the_results": {"notes": ["Charges from +1 to −1 were calculated, in a supercell of 72 atoms whose images lie 9.8 Å apart. There, at one mean-value k-point, away from Γ, VASP relaxed ten defect structures with PBEsol, and then, with r²SCAN, the best at each charge that the defect held. A relaxation stops, often at its first step in the second functional, once it is predicted to gain under 4 meV more in the first or 8 meV in the second, and that gain is counted. One that runs out of steps may have up to 50 meV left. The size correction (after Kumagai and Oba) uses a static permittivity of 11.3 to 12.6 by axis. Of two sites it is on the one that is lowest at a charge of +1, by 0.41 eV in PBEsol. Its other charges were started only there, and on another site its levels may differ.", "VASP then ran HSE06 on three of the defect's structures and on the perfect cell, with the atoms held. Those are the states that were stable in r²SCAN or might become so, and the hybrid hasn't tested any other charge. The valence-band top is the perfect cell's highest level, moved by r²SCAN's step from its k-point to the true top, and the gap of 3.5 eV is HSE06's by our DFT code. These values leave out spin–orbit coupling, which narrows the ground state's gap by 0.04 eV.", "As the Fermi level rises through the gap, the defect's charge goes from +1 to −1. (+1/−1) lies 3.32 eV above the valence-band top and 0.17 eV below the conduction-band bottom. It takes more than one electron at once, but there the charge 0 lies 0.05 eV higher, so near that a negative U isn't shown.", "Counting from the valence-band top, the study from r²SCAN's energies, in the same gap, has (+1/0) at 3.24 eV; (0/−1) unsettled at 3.30 eV. That study's energy at a charge of 0 isn't plain r²SCAN's, whose self-interaction tends to spread a carrier. The trapped electron's energy is taken from its orbital, as calculated in the same structure without that carrier. Not all of that study's levels are settled.", "At a charge of +1, it has 1 Ta at 1.92 Å and 3 Zn at 2.13 to 2.18 Å, where N had 1 Ta at 1.91 Å and 3 Zn at 2.02 Å. At a charge of −1, it has 1 Ta at 1.95 Å and 3 Zn at 1.99 to 2.33 Å, where N had 1 Ta at 1.91 Å and 3 Zn at 2.02 Å, and lies 0.3 Å off the site.", "HSE06 often makes so wide a gap too narrow, by a few tenths of an eV or, in the widest, by over 2 eV, so levels may lie further from one edge or both than is given, and one just inside the true gap may be missed."]}, "run_times": {"this_property": ["Our DFT code, r²SCAN single point (12 atoms, 72 k-points): 10 s on 4 vCPUs (AMD EPYC).", "Our DFT code, HSE06 single point with band energies (12 atoms, 64 k-points, bands at 2 k-points): 38 s on 16 vCPUs (AMD EPYC).", "Our DFT code, r²SCAN single point with band energies (12 atoms, 126 k-points, bands at 4 k-points): 13 s on 4 vCPUs (AMD EPYC).", "Our DFT code, r²SCAN DFPT Γ-point phonons, permittivity and Born charges with their ground state (12 atoms, 90 k-points, further k-points of its own for the field's response): 39 s on 16 vCPUs (Intel Xeon).", "pydefect, finite-size charge corrections, 14 runs: 2 to 3 s each on 4 vCPUs (AMD EPYC), summing to 33 s.", "Its runs, timed or not, include those on the perfect crystal, and the semilocal search for the defect's structures."]}}